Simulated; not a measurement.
{"material": "amorphous Zn₆₇In₁₇W₁₆ oxide", "family": "amorphous oxide semiconductors", "design": {"base": "Zn", "second": "W", "second_percent": 16, "third": "In", "third_percent": 17, "fourth": null, "fourth_percent": 0}, "nominal_atomic_percent": {"In": 7.07, "O": 58.42, "W": 6.65, "Zn": 27.86}, "method": "One cell of this glass, which learned potentials quenched from the melt and DFT then relaxed. One cell's values scatter about the glass's. Springs kept the hot anions from pairing. So fast a quench leaves more disorder than a real glass has, and the composition may really crystallise or unmix. VASP then calculated the cells in r²SCAN+rVV10 at one k-point, without spin. A cell counts as relaxed if no force is over 0.15 eV/Å. A learned potential proposes how the ions follow a strain or a field, and directions in which it slides are pinned. That can leave one cell's modulus a fifth too high. The moduli are Voigt's averages, an upper bound. Neighbours are counted within 1.32 times the cation's usual distance to its three nearest anions, and their means are over the cations. The mean bond length averages each kind of bond's median. The formation energy is from the elements' crystals and molecules, whose runs had their own cutoff and k-meshes, with no correction. The electrons' responses are plain r²SCAN's. ε∞ is from our DFT code, by perturbation theory on a 3×3×3 mesh, with the cells as VASP had relaxed them. The ions' part of κ is VASP's, with Born charges from a finite field at one k-point. The spectrum is VASP's, of independent electrons on a 3×3×3 mesh, with the empty bands raised by HSE06's shift. Tauc's line is fitted where α is 30,000 to 200,000 per cm, and no gap is given where it ends well below the cells' lowest transitions. The index is at 633 nm, from our DFT code's ε∞, with that spectrum's dispersion.", "check_against_measurements": {"summary": "Against measurements on dense films and bulk glasses of oxides and oxynitrides, this method's mean error, and its root-mean-square error in a change, were: density 1% low and 5% (45 cases); Young's modulus 18% low and 21% (29 cases); index 1% high and 3% (34 cases); dielectric constant κ 3% low and 37% (76 cases); Tauc gap 13% low and 23% (31 cases, and 1 with no value). Over amorphous materials of all sorts, they were 1% high and 2% for 50 bond lengths, and 1% high and 13% for 53 coordination numbers. No formation energy or thermal conductivity was compared. Those cases had ε∞ from VASP's finite field at one k-point, so the index and κ with our DFT code's ε∞ haven't been compared with measurements.", "properties": {"density": {"bar": "met", "least_change_taken_as_resolved": "12%"}, "Young's modulus": {"bar": "missed, with an error in a change of 21% (23% among films), against a bar of 11% and 64% for predicting no change", "least_change_taken_as_resolved": "26%"}, "refractive index": {"bar": "missed, with an error in a change of 4.1% among films, against a bar of 3.5% and 19% for predicting no change", "least_change_taken_as_resolved": "7%"}, "dielectric constant κ": {"bar": "missed, with an error in a change of 37% (45% among films), against a bar of 15% and 90% for predicting no change", "least_change_taken_as_resolved": "57%"}, "mean bond length": {"bar": "missed, with an error in a change of 2.7% among films, against a bar of 2% and 22% for predicting no change", "least_change_taken_as_resolved": "4%"}, "mean coordination number": {"bar": "missed, with an error in a change of 13% (15% among films), against a bar of 10% and 69% for predicting no change", "least_change_taken_as_resolved": "17%"}}}, "atoms_in_the_cell": {"In": 8, "O": 57, "W": 6, "Zn": 27}, "density_g_per_cm3": 6.234, "youngs_modulus_gpa": 81.583, "mean_coordination": 4.683, "mean_bond_length_angstrom": 2.008, "formation_energy_ev_per_atom": -1.776, "static_dielectric_constant": 13.704, "refractive_index": 2.093, "bulk_modulus_gpa": 79.473, "shear_modulus_gpa": 30.696, "electronic_dielectric_constant": 4.167, "hse06_gap_between_levels_at_gamma_ev": 3.043, "failures": [], "structure_from_the_learned_potential": {"cubic_cell_side_angstrom": 10.811, "positions_angstrom": {"In": [[9.057, 2.274, 7.107], [5.316, 0.989, 7.721], [3.043, 7.058, 0.828], [1.503, 2.432, 8.01], [6.441, 7.831, 2.642], [3.536, 1.132, 4.925], [7.347, 2.799, 10.494], [3.665, 4.309, 5.855]], "O": [[6.027, 5.512, 8.077], [5.127, 8.574, 4.393], [3.466, 0.506, 0.992], [10.765, 10.012, 3.041], [0.956, 5.758, 4.81], [1.196, 2.541, 1.801], [4.163, 5.896, 10.102], [1.523, 6.891, 10.311], [7.506, 2.76, 3.587], [3.827, 3.517, 1.002], [1.934, 10.015, 8.57], [10.095, 5.114, 1.431], [6.371, 1.151, 0.599], [7.02, 1.68, 6.557], [6.517, 10.005, 7.11], [9.004, 8.811, 8.356], [5.526, 4.243, 4.759], [10.682, 7.318, 2.918], [5.492, 1.352, 4.036], [9.155, 6.213, 6.67], [2.583, 3.116, 4.431], [7.779, 6.397, 3.501], [7.933, 3.843, 5.891], [3.449, 8.928, 10.703], [8.08, 0.017, 3.18], [6.783, 7.651, 6.186], [2.979, 4.162, 7.847], [2.793, 8.182, 2.617], [7.865, 7.574, 0.998], [10.265, 1.597, 3.883], [5.74, 9.624, 1.858], [0.91, 4.149, 9.752], [4.548, 10.768, 9.363], [6.967, 4.512, 0.776], [2.573, 1.677, 9.645], [6.541, 8.503, 9.686], [4.158, 10.399, 6.291], [4.65, 2.419, 6.278], [9.341, 6.823, 9.828], [8.421, 3.574, 8.745], [5.541, 2.575, 9.266], [4.359, 7.978, 7.47], [1.999, 5.418, 2.244], [9.049, 9.06, 5.046], [1.835, 1.233, 6.289], [9.311, 2.218, 0.491], [1.052, 10.64, 0.251], [10.406, 1.557, 8.731], [0.991, 6.414, 7.576], [4.86, 6.527, 2.061], [2.576, 10.778, 3.526], [3.572, 6.282, 5.406], [0.074, 3.31, 6.619], [1.38, 8.791, 5.615], [10.081, 4.233, 3.697], [9.444, 0.483, 6.023], [8.875, 9.914, 10.774]], "W": [[6.43, 2.714, 5.056], [2.687, 10.468, 10.115], [8.313, 8.36, 10.138], [0.39, 5.672, 3.078], [5.394, 8.768, 6.254], [9.524, 10.676, 4.149]], "Zn": [[5.301, 7.043, 8.955], [2.025, 3.089, 0.124], [5.132, 4.978, 0.845], [2.783, 3.53, 2.606], [10.065, 2.806, 2.205], [8.439, 7.23, 5.182], [1.562, 0.66, 2.026], [0.772, 2.418, 5.004], [10.044, 3.278, 9.786], [3.878, 9.849, 2.372], [1.434, 8.961, 3.739], [8.445, 9.827, 6.841], [10.158, 0.556, 10.409], [5.728, 10.098, 10.763], [7.734, 5.096, 7.485], [6.444, 0.734, 2.452], [3.866, 6.96, 3.717], [4.553, 1.901, 0.094], [0.039, 5.877, 10.694], [10.757, 5.17, 6.401], [2.078, 10.148, 6.675], [8.218, 4.603, 4.115], [2.055, 7.137, 6.144], [8.253, 5.709, 1.482], [4.786, 4.252, 8.734], [2.188, 5.651, 8.953], [10.212, 7.36, 7.975]]}}, "structure_relaxed_by_dft": {"cubic_cell_side_angstrom": 10.777, "positions_angstrom": {"In": [[9.028, 2.273, 7.071], [5.303, 0.989, 7.681], [3.037, 7.049, 0.835], [1.498, 2.44, 7.973], [6.458, 7.839, 2.65], [3.521, 1.141, 4.901], [7.319, 2.774, 10.445], [3.662, 4.32, 5.827]], "O": [[5.993, 5.48, 8.043], [5.15, 8.565, 4.37], [3.44, 0.491, 0.988], [10.717, 9.993, 2.983], [1.052, 5.7, 4.805], [1.177, 2.522, 1.802], [4.111, 5.863, 10.055], [1.488, 6.9, 10.321], [7.517, 2.771, 3.552], [3.821, 3.488, 0.982], [1.895, 9.962, 8.525], [10.066, 5.111, 1.478], [6.356, 1.129, 0.566], [7.003, 1.652, 6.495], [6.495, 9.965, 7.094], [8.994, 8.795, 8.34], [5.497, 4.235, 4.693], [10.698, 7.308, 2.984], [5.466, 1.368, 3.987], [9.159, 6.195, 6.669], [2.582, 3.116, 4.416], [7.762, 6.38, 3.504], [7.887, 3.842, 5.881], [3.46, 8.892, 10.652], [8.008, 10.761, 3.179], [6.727, 7.579, 6.211], [2.952, 4.148, 7.804], [2.782, 8.153, 2.623], [7.872, 7.562, 1.016], [10.199, 1.59, 3.869], [5.705, 9.585, 1.84], [0.908, 4.148, 9.725], [4.515, 10.737, 9.305], [6.948, 4.493, 0.749], [2.555, 1.66, 9.603], [6.511, 8.452, 9.657], [4.134, 10.357, 6.246], [4.655, 2.434, 6.246], [9.284, 6.774, 9.774], [8.391, 3.556, 8.715], [5.53, 2.56, 9.218], [4.292, 7.981, 7.477], [2.025, 5.392, 2.222], [9.013, 9.024, 5.031], [1.832, 1.248, 6.262], [9.27, 2.219, 0.488], [1.037, 10.575, 0.25], [10.369, 1.545, 8.694], [1.038, 6.426, 7.566], [4.873, 6.529, 2.041], [2.546, 10.733, 3.538], [3.646, 6.304, 5.424], [0.07, 3.313, 6.6], [1.298, 8.744, 5.607], [10.104, 4.204, 3.735], [9.451, 0.481, 6.002], [8.824, 9.896, 10.736]], "W": [[6.419, 2.717, 5.008], [2.66, 10.426, 10.065], [8.283, 8.324, 10.107], [0.428, 5.643, 3.087], [5.36, 8.735, 6.246], [9.478, 10.632, 4.126]], "Zn": [[5.262, 7.015, 8.908], [2.009, 3.069, 0.126], [5.116, 4.958, 0.853], [2.794, 3.496, 2.589], [10.005, 2.79, 2.21], [8.394, 7.205, 5.205], [1.519, 0.632, 2.038], [0.749, 2.443, 4.96], [10.019, 3.266, 9.75], [3.857, 9.824, 2.389], [1.363, 8.876, 3.718], [8.432, 9.822, 6.84], [10.118, 0.544, 10.371], [5.669, 10.032, 10.71], [7.723, 5.106, 7.486], [6.398, 0.701, 2.415], [3.883, 6.939, 3.706], [4.532, 1.867, 0.075], [0.011, 5.86, 10.668], [0.003, 5.179, 6.396], [2.013, 10.126, 6.628], [8.25, 4.607, 4.13], [2.124, 7.158, 6.154], [8.215, 5.683, 1.489], [4.746, 4.227, 8.713], [2.201, 5.663, 8.96], [10.225, 7.378, 7.941]]}}, "run_times": ["r²SCAN response to a field in our DFT code, 4 runs (97 to 100 atoms): 28 to 38 s each on one H100."]}